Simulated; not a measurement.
{"formula": "C8H24Cl4N2Pb", "space_group": "Cmc2_1", "property": "lattice thermal conductivity", "of": {"temperature_K": 600}, "method": {"name": "the phonons' Boltzmann equation by relaxation times, with three-phonon and isotope scattering, and wave-like tunnelling between branches, on forces from r²SCAN+rVV10", "program": "The DFT code and phono3py 4.13, with our own scripts for the force constants", "known_error": "In our tests near 300 K, some in PBEsol, crystals that were too anharmonic for this method or had imaginary modes came out at 0.3 to 4 times the measured value."}, "notes": ["Hydrogen's zero-point motion is large, and its effect on the force constants is left out. An element's sites are numbered in the order in which the structure lists them.", "Wavevectors q are in the reciprocal axes of the conventional cell.", "The vibrations are calculated without spin–orbit coupling, which can shift them with such heavy atoms.", "The remaining notes are on the crystal's structure and ground state.", "Without spin–orbit coupling, the gap in r²SCAN+rVV10 of a halide of Tl or Pb is typically about 10% too narrow.", "With spin–orbit coupling a gap in r²SCAN+rVV10 is usually too narrow, so it needn't be nearer the real one than the gap without."], "caution": "Some of these results are doubtful; see the notes after them.", "values": {"conductivity_W_per_m_K": null}, "structure": {"cell": {"a": 27.25, "b": 7.938, "c": 7.722}, "sites": [["N", "8b", 0.0874, 0.1628, -0.0041], ["H", "8b", 0.0503, 0.1766, 0.0081], ["H", "8b", 0.0959, 0.1826, 0.8664], ["H", "8b", 0.0959, 0.0393, 0.0276], ["H", "8b", 0.1021, 0.259, 0.2428], ["H", "8b", 0.1011, 0.4108, 0.0745], ["H", "8b", 0.1789, 0.1349, 0.1116], ["H", "8b", 0.1786, 0.2958, 0.9549], ["H", "8b", 0.1867, 0.3482, 0.3462], ["H", "8b", 0.1844, 0.511, 0.1923], ["H", "8b", 0.228, 0.0553, 0.7779], ["H", "8b", 0.2378, 0.0958, 0.5557], ["H", "8b", 0.236, 0.2636, 0.7045], ["Pb", "4a", 0, 0.2629, 0.567], ["C", "8b", 0.1135, 0.2848, 0.1099], ["C", "8b", 0.1684, 0.2664, 0.0888], ["C", "8b", 0.1965, 0.3808, 0.2127], ["C", "8b", 0.2516, 0.3662, 0.1867], ["Cl", "4a", 0, 0.0475, 0.2637], ["Cl", "4a", 0, 0.4169, 0.8975], ["Cl", "8b", 0.1058, 0.2255, 0.5939]], "relaxed_in": "r²SCAN+rVV10", "starting_structure": "a measured one from the Crystallography Open Database"}, "ground_state": {"method": "r²SCAN+rVV10", "program": "dft", "energy_above_hull_meV_per_atom": 46, "magnetic_order": "none"}, "notes_on_the_results": {"notes": ["The conductivity isn't settled, since the fitted force constants give imaginary phonons, among them one of 13i cm⁻¹ at the zone-boundary point q = (1, 0, 0) (in the Brillouin zone of Cmc2_1), moving the atoms mostly along c, with 42% of its kinetic energy on Pb, 34% on Cl (14% on Cl3 and 11% on Cl2) and 12% on C, so the crystal may be unstable at 0 K in this method, though the error from the fit or the k-points can be as large in a soft mode.", "With the imaginary modes simply left out, phono3py gives 2.7 W/(m K) at 600 K, as a mean over directions, with principal values from 1.4 to 3.4. That is by relaxation times and tunnelling, and without four-phonon scattering. It may be far off, and counts as no value. In our test in DFT, five real crystals with modes of up to 110i cm⁻¹ came out at 0.3 to 1.9 times their measured conductivities.", "In its harmonic spectrum, by frozen waves, a mode at Γ or on the zone's boundary is too soft, beside the calculation's noise, to be sure of its frequency or that it's real."]}, "run_times": {"this_property": ["Drawing of randomly displaced supercells: 22 s on 4 vCPUs (AMD EPYC).", "r²SCAN+rVV10 single point, 74 runs: from 12 s (234 atoms, 2 k-points) to 86 s (390 atoms, 2 k-points) on 16 vCPUs (Intel Xeon), summing to 35 min.", "r²SCAN DFPT permittivity and Born charges with their ground state (78 atoms, 15 k-points, further k-points of its own for the field's response): 1.8 min on 16 vCPUs (Intel Xeon).", "phono3py, harmonic phonons, after a fit of force constants to given forces (78 atoms, 90 q-points): 57 min on 32 vCPUs (AMD EPYC).", "phono3py, phonon Boltzmann transport by relaxation times with three-phonon scattering, after a fit of force constants to given forces (78 atoms, 90 q-points): 81 min on 32 vCPUs (AMD EPYC).", "Together these used 84 vCPU-hours."]}}